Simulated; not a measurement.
{"formula": "Ag3Ni2O4", "space_group": "P6_3/mmc", "property": "band gap", "method": {"name": "HSE06, without phonons or spin–orbit coupling", "program": "dft", "known_error": "In our tests HSE06 left no gap in two magnets that are measured to have one of about 1 eV or more."}, "notes": ["The calculation keeps the crystal's symmetry, so it could miss a gap that needs orbitals or charges to order, or atoms to pair.", "The remaining notes are on the crystal's structure and ground state.", "Without a U, r²SCAN can turn an insulating oxide or halide with moments into a metal.", "r²SCAN can give a metal moments that are too large, or that the real one lacks, and can choose the wrong order."], "caution": "The crystal's structure or ground state is in some doubt; see the notes after the results.", "values": {"band_gap_eV": 0.0}, "structure": {"cell": {"a": 2.914, "c": 28.408}, "sites": [["Ag", "2c", "1/3", "2/3", 0.25], ["Ag", "4f", "1/3", "2/3", 0.0402], ["Ni", "4f", "1/3", "2/3", 0.6424], ["O", "4e", 0, 0, 0.1066], ["O", "4f", "1/3", "2/3", 0.1767]], "relaxed_in": "r²SCAN", "starting_structure": "a measured one from the Crystallography Open Database"}, "ground_state": {"method": "r²SCAN", "program": "dft", "energy_above_hull_meV_per_atom": 23, "band_gap_eV": 0.0, "magnetic_order": "ferromagnetic", "kind_of_order_is_decided_in_this_method": false}, "notes_on_the_results": {"notes": ["Neither spin has a gap at the Fermi level in HSE06.", "The remaining notes are on the crystal's structure and ground state.", "The magnetic order is undecided, since the lowest states are too close to rank with confidence."]}, "run_times": {"this_property": ["HSE06 single point with band energies, 2 runs (18 atoms, 81 k-points, bands at 5 k-points, spin-polarised): 4.9 to 5.2 min each on 16 vCPUs (AMD EPYC).", "PBEsol+U single point, 6 runs (18 atoms, 25 k-points, spin-polarised): 9 to 49 s each on 4 vCPUs (AMD EPYC), summing to 2.6 min.", "PBEsol+U search for the lowest filling of the orbitals (18 atoms, 25 k-points, spin-polarised, light settings): 3.4 min on 4 vCPUs (AMD EPYC).", "Together these used 3.1 vCPU-hours."]}}